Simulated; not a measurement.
{"film": "amorphous In–Ga oxide (In:Ga = 1:5)", "defect": "one H in an oxygen vacancy", "method": "Plane-wave PAW DFT in VASP 6.6.1, with the potentials In_d, Ga_d_GW, Zn, O and H, at 450 eV, in a periodic amorphous cell of about 72 metal atoms, made self-consistent at the one k-point (¼, ¼, ¼). Each run begins with a rough one in PBEsol, which in a charged cell gives a BRMIX warning, as it starts from neutral atoms. Every run is a single point at a structure that r²SCAN relaxed in our DFT code, in a cell that a learned potential had quenched. A defect's structure is a minimum from a search about one site. It needn't be the lowest there, nor its charge the stable one. The cell has one defect for about 100 O, and a uniform background cancels any charge. Its O are matched to the perfect film's by the least movement, which also names any vacant site, and a distance from the defect is from the nearest of that site and its H. r²SCAN and LAK are meta-GGAs, and HSE06 is a screened hybrid. A quadrupole coupling, as NMR sees it, is C_Q = eQV_zz/h, where V_zz is the largest principal value in size of the electric field gradient at the nucleus, with the atoms at rest and no spin. η is that tensor's asymmetry, from 0 to 1, and near 1 the sign of C_Q means little. Q is 2.85783 for ²H, −25.58 for ¹⁷O, 772 for ¹¹⁵In, 107 for ⁷¹Ga and 122 for ⁶⁷Zn, in mb (Pyykkö, Mol. Phys. 116, 1328, 2018), the last good to 8%. The cores are frozen, so their polarisation is left out. The atoms described are any H, any hydroxyl's O, the nearest metal to any H on metal and, where electrons are trapped, the nearby metal or pair of metals whose spheres gain most s electrons in r²SCAN. Beside an H, those must also match the metals that hold the electrons in our DFT code. If that leaves no O or no metal, the most changed one is added, which is that within 4 Å whose 1s level the defect moves most, up or down. In, Ga and Zn count as bonded to O within 2.65, 2.35 and 2.5 Å, and to H within 2.45, 2.2 and 2.25, and H to O within 1.3.", "film's_making": "The film is modelled by 8 cubic, periodic and stoichiometric cells of 180 atoms, with no surface and no hydrogen of their own. A learned potential cooled each from a melt, at 10 K/ps from 1,900 to 700 K, at no pressure. r²SCAN relaxed the cells to zero pressure, though a cube keeps a shear stress of about 1 GPa, and aged them: it put a vacancy (neutral, and +2) or a proton at each O, or a hydride beside each metal atom, relaxed, undid that and relaxed again, and kept any form that was over 0.04 eV lower with no O–O or metal–metal bond. A wider search can still find lower ones. A sputtered or ALD film isn't made so, and its structure may differ.", "known_errors": "Against PySCF's r²SCAN with all electrons in 11 small molecules, the gradients at In, Ga and Zn were on average 10 to 12% too small with the usual potentials, and 2 to 4% with semicore ones, which free the next s and p shells. With either they were about 4% too small at O, and 3% too large at H. In four cells of amorphous InGaZnO₄, semicore potentials raised In's by 10%, Ga's by 9% and Zn's by 4%. No value here is corrected for that. In five defects' cells with the usual potentials, a cutoff of 600 eV or four k-points moved an element's in r²SCAN by under 1% on average. No larger cell was tried, and no second code has repeated a film.", "lab_check": "Against seven measured couplings of Zn, Ga and O in crystalline oxides and hydroxides, r²SCAN's median miss was 20%, which misses our bar of 15%, LAK's 20% and HSE06's 18%. r²SCAN's were 20 to 26% too small at three Ga, 43% at the one Zn, and up to 17% too large at three O. With semicore potentials, which we tried afterwards, its median miss was 18%. We found none at In or H, or in a film.", "series": "Quadrupole couplings: single H atoms in oxygen vacancies in amorphous In–Ga oxide (In:Ga = 1:5)", "cell": {"name": "cell 1, site 114", "atoms_with_no_defect": "In12 Ga60 O108", "side_Å": 12.97, "film's_density_g/cm³": 5.5}, "charge": "+1", "hydrogen_is": "H on metal", "metals_about_the_vacant_site_in_the_perfect_film": "Ga3", "atoms_within_4_Å_of_the_defect_or_described_below,_by_their_numbers_in_this_cell,_xyz_in_Å": "the vacant site: -0.44 0.03 -0.05; H 179: 0.00 0.00 0.00; Ga 36: 0.85 -0.35 -1.29; Ga 38: -0.17 0.15 2.08; Ga 52: -1.94 0.86 -1.56; O 120: 1.32 1.21 1.62; O 104: -2.50 -0.87 -1.12; O 108: -0.84 2.27 -1.16; O 87: -0.49 -0.06 -2.64; O 146: 0.62 -2.18 -1.43; O 172: 0.02 -1.79 2.09; Ga 12: -1.21 -2.11 -1.62; O 114: -1.97 0.43 2.30; O 130: 2.55 0.00 -1.76; O 92: -3.12 1.68 -0.17; Ga 19: 1.30 2.86 0.74; O 148: 1.69 2.68 -1.07; O 142: -1.69 -3.22 -0.15; Ga 39: -0.57 -3.36 1.33; O 99: -0.33 3.48 1.27; O 147: 0.73 -0.02 3.79; In 3: -4.13 0.57 1.22; In 11: -2.03 3.64 -0.05; Ga 21: 3.10 1.78 -1.77", "nuclei": [{"nucleus": "²H of atom 179", "is": "an H on metal", "neighbours_(and_how_many_O_each_metal_has)": "Ga at 1.59 Å (3 O), Ga at 2.09 Å (4 O); nearest O at 2.41 and 2.68 Å", "C_Q_MHz": {"r²SCAN": 0.082, "LAK": 0.085, "HSE06": 0.084}, "η": {"r²SCAN": 0.12, "LAK": 0.12, "HSE06": 0.12}}, {"nucleus": "¹⁷O of atom 104", "is": "the most changed O within 4 Å", "neighbours_(and_how_many_O_each_metal_has)": "Ga at 1.86 Å (4 O), Ga at 1.87 Å (5 O), Ga at 1.90 Å (4 O)", "from_the_defect_Å": 2.49, "in_the_perfect_film": "Ga at 1.85 Å (4 O), Ga at 1.86 Å (4 O), Ga at 1.91 Å (6 O)", "moved_from_there_Å": 0.24, "in_the_perfect_film_in_r²SCAN": {"C_Q_MHz": 5.53, "η": 0.5}, "C_Q_MHz": {"r²SCAN": 5.39, "LAK": 5.0, "HSE06": 5.63}, "η": {"r²SCAN": 0.48, "LAK": 0.51, "HSE06": 0.46}}, {"nucleus": "⁷¹Ga of atom 36", "is": "the nearest metal to an H on metal", "neighbours": "O at 1.80, 1.85 and 1.93 Å; H at 1.59 Å; nearest metal Ga at 2.72 Å", "from_the_defect_Å": 1.59, "in_the_perfect_film": "O at 1.79, 1.84, 1.85 and 1.90 Å; nearest metal Ga at 2.73 Å", "moved_from_there_Å": 0.07, "in_the_perfect_film_in_r²SCAN": {"C_Q_MHz": -22.8, "η": 0.4}, "C_Q_MHz": {"r²SCAN": -22.8, "LAK": -22.8, "HSE06": -23.6}, "η": {"r²SCAN": 0.7, "LAK": 0.69, "HSE06": 0.7}}], "other_atoms_within_4_Å": {"columns": "the atom (and its neighbours), its distance from the defect in Å, C_Q in MHz in the perfect film in r²SCAN, the same here in r²SCAN, LAK and HSE06, and η here in r²SCAN", "rows": ["Ga 38 (4 O and 1 H, was 5 O) 2.09 15.4 -22.4 -22.6 -23.5 0.73", "Ga 52 (5 O, was 6 O) 2.28 -18.7 -20.5 -20.8 -21.2 0.49", "O 120 (Ga3) 2.41 4.92 5.73 5.35 5.91 0.60", "O 108 (InGa2) 2.53 5.53 4.48 4.24 4.65 0.77", "O 87 (Ga3) 2.60 3.95 3.83 3.67 3.95 0.77", "O 146 (InGa2) 2.68 5.60 5.49 5.07 5.73 0.31", "O 172 (Ga3) 2.75 5.42 5.89 5.43 6.11 0.15", "Ga 12 (4 O) 2.76 20.3 21.3 21.6 22.0 0.50", "O 114 (InGa2) 2.83 5.20 5.67 5.19 5.92 0.95", "O 130 (InGa2) 3.10 5.44 5.32 4.86 5.61 0.28", "O 92 (In2Ga2) 3.15 1.95 -2.04 -1.85 -2.19 0.38", "Ga 19 (4 O) 3.23 17.8 18.9 18.7 19.2 0.67", "O 148 (Ga3) 3.35 5.76 5.98 5.67 6.14 0.47", "O 142 (Ga3) 3.48 4.98 5.08 4.77 5.23 0.80", "Ga 39 (4 O) 3.66 -15.0 -14.8 -14.6 -15.1 0.40", "O 99 (InGa2) 3.69 4.59 4.66 4.28 4.89 0.88", "O 147 (Ga3) 3.86 3.70 3.58 3.38 3.65 0.54", "In 3 (5 O) 3.94 -292 -306 -303 -322 0.47", "In 11 (6 O) 3.95 -213 -130 -129 -136 0.95", "Ga 21 (4 O) 3.99 -13.6 -12.7 -12.6 -13.2 0.62"]}, "run_times": ["r²SCAN ground state, with core levels and field gradients, in VASP, 2 runs (180 atoms): 590 to 892 s each on 16 vCPUs (Intel Xeon).", "LAK ground state, with core levels and field gradients, in VASP (180 atoms): 892 s on 16 vCPUs (AMD EPYC).", "HSE06 ground state, with core levels and field gradients, in VASP (180 atoms): 4,532 s on 16 vCPUs (AMD EPYC)."]}